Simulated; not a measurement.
{"formula": "CuCrS2", "space_group": "R3m", "property": "lattice thermal conductivity", "of": {"temperature_K": 600}, "method": {"name": "the phonons' Boltzmann equation with three-phonon, four-phonon and isotope scattering but none by spins, and wave-like tunnelling between branches, on forces from r²SCAN", "program": "The DFT code, phono3py 4.13 and FourPhonon 1.3, with our own scripts for the force constants", "known_error": "In our tests near 300 K, some in PBEsol, crystals that were too anharmonic for this method or had imaginary modes came out at 0.3 to 4 times the measured value."}, "notes": ["The forces are those of the antiferromagnetic state that was calculated, at 0 K. Heat that the spins carry is left out, and so is their scattering of phonons. That scattering would lower the lattice's part, above all where the spins are disordered. In our test at 300 K, MnF₂, MnO and MnTe, and NiO and Fe₂O₃ with a U, came out at 0.7 to 1.4 times their measured conductivities, but Cr₂O₃ at 3.4 times.", "An element's sites are numbered in the order in which the structure lists them.", "Wavevectors q are in the reciprocal axes of the conventional cell.", "The remaining notes are on the crystal's structure and ground state.", "r²SCAN can choose the wrong magnetic order, or give one to a crystal that really has none."], "caution": "Some of these results are doubtful; see the notes after them.", "values": {"conductivity_W_per_m_K": null}, "structure": {"cell": {"a": 3.512, "c": 18.345}, "sites": [["Cu", "3a", 0, 0, 0], ["Cr", "3a", 0, 0, 0.1466], ["S", "3a", 0, 0, 0.4007], ["S", "3a", 0, 0, 0.8807]], "relaxed_in": "r²SCAN", "starting_structure": "a measured one from the Crystallography Open Database"}, "measured": ["The measured thermal conductivity of the lattice is 1.1 W/(m K), at room temperature, by light-flash diffusivity, on a polycrystal (Rahman et al., Journal of Physics: Energy, 2025).", "Defects scatter too, so a real sample's value tends to lie below a perfect crystal's."], "ground_state": {"method": "r²SCAN", "program": "dft", "energy_above_hull_meV_per_atom": 10, "magnetic_order": "antiferromagnetic"}, "notes_on_the_results": {"notes": ["The conductivity isn't settled, since at 600 K the calculated widths of its phonons are on average 13.8% of their frequencies, and we trust this perturbation theory only up to 8%. The fitted force constants give no imaginary phonon.", "The solution itself came to 1.27 W/(m K), as a mean over directions. That and the figures below may be far off, and count as no values. In our tests, crystals that were too anharmonic mostly came out at 0.4 to 0.9 times their measured conductivities, but CuI at 4 times. The force constants were fitted to the forces in 108 randomly displaced supercells, with Born charges found by perturbation theory with PBEsol+U, on the crystal as relaxed in that, with a U of 2.8 eV on Cr.", "By direction, the solution came to 1.36 W/(m K) in the plane of a and b, and 1.11 along c.", "The heat capacity is 2.47 MJ/(m³ K). In displacements as large as classical thermal motion's, the cubic forces are 28% of the harmonic ones. The strongest bonds set that figure, which says little of a loosely held atom. Over all the modes, most of which carry little heat, the phonons' widths are on average 13.8% of their frequencies. Four-phonon collisions make 30% of the scattering of those that carry the heat.", "Half of the heat is carried by phonons below 49 cm⁻¹, and nine tenths below 190, in a spectrum that reaches 413 and whose widest gap runs from 342 to 380. Half is carried by free paths of over 6.8 nm, in modes that hold 0.52% of the heat capacity. Half is carried by phonons that are faster than 2.8 km/s, and half by those that live longer than 2.5 ps. These medians follow whichever modes still carry the heat, so more scattering can raise them.", "By frequency, in steps of 25 cm⁻¹ from zero, the shares of the heat are 14, 38, 6, 5, 10, 7, 7, 4, 2 and 2%, with 5% above 250. By branch, counted from the lowest at each wavevector, the first 6 carry 19, 27, 20, 14, 11 and 3%, and the other 6 together 6%.", "These are the 8 modes with the largest shares of the heat on this mesh of 3,969 wavevectors, each with its number of equivalent wavevectors, its frequency, speed and lifetime, and their joint share: branch 2 at q = (1/21, 0, 0), ×6, 17 cm⁻¹, 3.2 km/s, 31 ps, 4.8%; branch 3 at q = (1/21, 0, 0), ×6, 30 cm⁻¹, 5.5 km/s, 10 ps, 4.7%; branch 2 at q = (1/21, 0, 1/3), ×6, 27 cm⁻¹, 3.4 km/s, 24 ps, 4.1%; branch 2 at q = (0, 1/21, 1/3), ×6, 28 cm⁻¹, 3.3 km/s, 19 ps, 3.3%; branch 1 at q = (0, 1/21, 1/3), ×6, 23 cm⁻¹, 2.8 km/s, 27 ps, 3.2%; branch 1 at q = (1/21, 0, 1/3), ×6, 26 cm⁻¹, 3.1 km/s, 19 ps, 2.8%; branch 1 at q = (0, 0, 1/3), ×2, 17 cm⁻¹, 2.8 km/s, 47 ps, 2.5%; branch 2 at q = (0, 0, 1/3), ×2, 17 cm⁻¹, 2.8 km/s, 47 ps, 2.5%. The modes nearest Γ also stand for the longer waves that the mesh misses, so their shares, and those of the lowest frequencies, depend on the mesh. The four-phonon rates are sampled at random, so the lifetime and share of a mode that is scattered mostly that way can be far off.", "It would be 41% higher without four-phonon scattering, the same with one isotope of each element, and the same by relaxation times, which treat every collision as resisting the flow. Tunnelling between modes gives 19% of it, or 0.25 W/(m K), which is left out of the shares of the heat above. Our own correction for the longest sound waves, which phono3py's mesh samples poorly, gives 11% of the conductivity. In grains of 100 nm, whose walls scatter every phonon, it is 1.07 W/(m K), or 84% as much. Of the heat in those grains, tunnelling aside, half is carried below 88 cm⁻¹ and nine tenths below 207, and the lowest three branches carry 58%. With the bulk crystal's tunnelling, the conductivity within such a grain is 1.17 W/(m K) along a, 1.17 along b and 0.86 along c. Tunnelling isn't calculated again for the mean values without four-phonon scattering, with one isotope of each element and in grains, but is held at 0.25 W/(m K).", "By the fitted force constants, the lowest optical mode at Γ is 82 cm⁻¹, moving the atoms mostly perpendicular to c, with 60% of its kinetic energy on Cu, 25% on Cr and 14% on S (14% on S2); and the lowest mode of the waves that double the cell, at q = (0, 0, 3/2), is 54 cm⁻¹, moving the atoms mostly perpendicular to c, with 54% of its kinetic energy on Cu, 25% on S (15% on S1 and 10% on S2) and 21% on Cr.", "At 600 K its phonons are strongly damped. Heat then also shifts their frequencies, which is left out, and can change the value by a third or more.", "A separate calculation of its harmonic spectrum, by frozen waves, found no imaginary mode at its own wavevectors.", "The remaining notes are on the crystal's structure and ground state.", "Learned potentials relaxed some other structures of this formula and put them higher, and DFT didn't calculate them, so one may still be lower.", "Without a U, the gap in r²SCAN of a compound with moments on an open d shell can be several times too narrow."]}, "run_times": {"this_property": ["Drawing of randomly displaced supercells: 1 s on 4 vCPUs (Intel Xeon).", "r²SCAN single point, 112 runs (spin-polarised): from 11 s (24 atoms, 20 k-points) to 53 s (40 atoms, 20 k-points) on 16 vCPUs (AMD EPYC), summing to 43 min.", "PBEsol+U single point, 14 runs (8 atoms, spin-polarised): from 7 s (49 k-points, light settings) to 15 s (392 k-points) on 4 vCPUs, summing to 2.6 min.", "PBEsol+U search for the lowest filling of the orbitals, 2 runs (8 atoms, 16 k-points, spin-polarised, light settings): 3 to 5 s each on 4 vCPUs.", "PBEsol+U relaxation (8 atoms, 128 k-points, spin-polarised, 6 steps): 19 s on 4 vCPUs (Intel Xeon).", "PBEsol+U single point with band energies, 3 runs (8 atoms, 289 k-points, spin-polarised): from 14 s (bands at 11 k-points) to 29 s (bands at 112 k-points) on 4 vCPUs (Intel Xeon), summing to 59 s.", "PBEsol+U DFPT permittivity and Born charges with their ground state (8 atoms, 196 k-points, 448-point k-mesh for the field's response in a reduced basis, 2,160-point k-mesh for the sum of the electric susceptibility, spin-polarised): 4.8 min on 16 vCPUs (AMD EPYC).", "phono3py and FourPhonon, phonon Boltzmann transport with three-phonon scattering and randomly sampled four-phonon processes, after a fit of force constants to given forces (4 atoms, 3,969 three-phonon q-points): 3.1 min on 16 vCPUs (Intel Xeon).", "Together these used 14 vCPU-hours."]}}